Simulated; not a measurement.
{"material": "amorphous Si₅₅La₃₅Al₁₀ oxynitride with 34% N", "family": "silicate glasses and oxynitrides", "design": {"base": "Si", "second": "La", "second_percent": 35, "third": "Al", "third_percent": 10, "fourth": null, "fourth_percent": 0, "nitrogen": 34}, "nominal_atomic_percent": {"Al": 3.97, "La": 13.9, "N": 20.49, "O": 39.78, "Si": 21.85}, "method": "One cell of this glass, which learned potentials quenched from the melt and DFT then relaxed. One cell's values scatter about the glass's. Springs kept the hot anions from pairing. So fast a quench leaves more disorder than a real glass has, and the composition may really crystallise or unmix. VASP then calculated the cells in r²SCAN+rVV10 at one k-point, without spin. A cell counts as relaxed if no force is over 0.15 eV/Å. A learned potential proposes how the ions follow a strain or a field, and directions in which it slides are pinned. That can leave one cell's modulus a fifth too high. The moduli are Voigt's averages, an upper bound. Neighbours are counted within 1.32 times the cation's usual distance to its three nearest anions, and their means are over the cations. The mean bond length averages each kind of bond's median. The formation energy is from the elements' crystals and molecules, whose runs had their own cutoff and k-meshes, with no correction. The electrons' responses are plain r²SCAN's. The spectrum is of independent electrons on a finer mesh, with the empty bands raised by HSE06's shift. Tauc's line is fitted where α is 30,000 to 200,000 per cm, and no gap is given where it ends well below the cells' lowest transitions. The index is at 633 nm, from ε∞ in a finite field, with that spectrum's dispersion.", "check_against_measurements": {"summary": "Against measurements on dense films and bulk glasses of oxides and oxynitrides, this method's mean error, and its root-mean-square error in a change, were: density 1% low and 5% (45 cases); Young's modulus 18% low and 21% (29 cases); index 1% high and 3% (34 cases); dielectric constant κ 3% low and 37% (76 cases); Tauc gap 13% low and 23% (31 cases, and 1 with no value). Over amorphous materials of all sorts, they were 1% high and 2% for 50 bond lengths, and 1% high and 13% for 53 coordination numbers. No formation energy or thermal conductivity was compared.", "properties": {"density": {"bar": "met", "least_change_taken_as_resolved": "12%"}, "Young's modulus": {"bar": "missed, with an error in a change of 21% (23% among films), against a bar of 11% and 64% for predicting no change", "least_change_taken_as_resolved": "26%"}, "refractive index": {"bar": "missed, with an error in a change of 4.1% among films, against a bar of 3.5% and 19% for predicting no change", "least_change_taken_as_resolved": "7%"}, "dielectric constant κ": {"bar": "missed, with an error in a change of 37% (45% among films), against a bar of 15% and 90% for predicting no change", "least_change_taken_as_resolved": "45%"}, "Tauc gap": {"bar": "missed, with an error in a change of 23%, against a bar of 9% and 39% for predicting no change", "least_change_taken_as_resolved": "26%"}, "mean bond length": {"bar": "missed, with an error in a change of 2.7% among films, against a bar of 2% and 22% for predicting no change", "least_change_taken_as_resolved": "4%"}, "mean coordination number": {"bar": "missed, with an error in a change of 13% (15% among films), against a bar of 10% and 69% for predicting no change", "least_change_taken_as_resolved": "17%"}}}, "atoms_in_the_cell": {"Al": 4, "La": 13, "N": 21, "O": 40, "Si": 23}, "density_g_per_cm3": 4.122, "youngs_modulus_gpa": 78.741, "mean_coordination": 4.825, "mean_bond_length_angstrom": 2.063, "formation_energy_ev_per_atom": -2.56, "static_dielectric_constant": 13.849, "refractive_index": 1.894, "tauc_gap_ev": 4.434, "bulk_modulus_gpa": 79.134, "shear_modulus_gpa": 29.51, "electronic_dielectric_constant": 3.49, "hse06_gap_between_levels_at_gamma_ev": 4.161, "failures": [], "structure_from_the_learned_potential": {"cubic_cell_side_angstrom": 11.145, "positions_angstrom": {"Al": [[0.176, 6.763, 5.069], [11.027, 2.23, 3.113], [9.244, 0.259, 1.062], [8.534, 6.239, 0.954]], "La": [[10.655, 10.191, 6.842], [3.143, 3.626, 1.65], [2.76, 8.595, 0.045], [5.16, 5.69, 4.39], [0.282, 6.154, 11.111], [8.16, 8.866, 3.9], [6.496, 1.932, 0.462], [8.142, 3.036, 5.632], [2.901, 1.321, 6.775], [0.604, 9.976, 2.998], [6.572, 9.024, 0.186], [6.703, 8.582, 7.246], [6.235, 4.751, 8.75]], "N": [[1.546, 2.963, 3.159], [9.871, 6.278, 2.126], [6.635, 1.485, 6.838], [9.558, 6.965, 5.719], [0.104, 5.098, 4.273], [9.292, 8.438, 8.085], [7.062, 6.981, 9.163], [6.406, 11.016, 9.247], [0.063, 3.757, 0.316], [6.85, 7.217, 5.214], [9.882, 6.017, 8.644], [0.854, 4.033, 8.811], [1.597, 3.426, 6.021], [10.111, 3.994, 6.656], [7.242, 10.144, 5.594], [2.793, 5.299, 4.092], [3.939, 9.41, 4.949], [0.014, 1.443, 7.293], [0.672, 7.325, 6.833], [4.741, 0.869, 4.833], [9.154, 7.629, 10.917]], "O": [[4.543, 9.411, 9.976], [8.444, 5.077, 4.199], [7.473, 5.08, 6.636], [2.69, 5.595, 7.489], [7.015, 1.404, 4.158], [9.798, 10.378, 10.829], [8.799, 0.795, 8.414], [4.684, 7.309, 0.346], [10.39, 9.713, 4.722], [2.082, 0.316, 4.432], [5.47, 4.762, 10.9], [5.69, 3.519, 4.861], [3.553, 0.581, 9.122], [1.193, 7.606, 3.827], [8.542, 4.57, 0.331], [7.462, 11.058, 1.114], [5.948, 8.874, 2.799], [10.55, 0.764, 2.266], [2.257, 2.424, 10.624], [9.506, 9.435, 1.938], [5.112, 2.478, 2.491], [4.58, 10.166, 7.396], [2.19, 10.859, 0.099], [1.819, 7.331, 9.37], [6.855, 2.541, 9.287], [2.031, 6.185, 1.559], [9.767, 3.52, 2.537], [0.44, 8.537, 0.686], [0.002, 1.493, 9.895], [3.383, 7.883, 7.2], [3.699, 10.236, 2.667], [2.02, 10.157, 6.865], [4.906, 5.256, 2.171], [3.666, 7.554, 3.019], [4.306, 1.361, 0.358], [8.96, 1.997, 0.557], [9.508, 3.211, 9.044], [6.903, 6.675, 1.259], [10.464, 2.131, 4.794], [3.411, 3.192, 7.977]], "Si": [[8.709, 7.287, 9.272], [4.809, 10.647, 8.989], [3.564, 10.958, 4.17], [3.372, 9.353, 6.551], [10.124, 1.706, 8.646], [2.063, 7.069, 7.792], [4.469, 8.908, 3.364], [5.535, 2.181, 3.979], [8.093, 6.123, 5.51], [6.459, 0.441, 5.513], [9.625, 3.45, 0.805], [0.757, 2.918, 10.197], [2.137, 4.091, 7.612], [1.543, 4.169, 4.359], [5.467, 5.984, 0.839], [10.164, 7.162, 7.323], [11.12, 2.742, 6.178], [7.136, 1.164, 8.419], [3.017, 0.943, 10.677], [10.318, 4.407, 8.247], [2.297, 6.599, 3.117], [9.893, 5.097, 3.27], [10.032, 8.978, 0.438]]}}, "structure_relaxed_by_dft": {"cubic_cell_side_angstrom": 11.207, "positions_angstrom": {"Al": [[0.155, 6.826, 5.076], [11.056, 2.274, 3.112], [9.304, 0.327, 1.047], [8.616, 6.361, 0.989]], "La": [[10.735, 10.271, 6.872], [3.168, 3.581, 1.664], [2.782, 8.619, 0.034], [5.18, 5.681, 4.375], [0.294, 6.194, 11.172], [8.202, 8.875, 3.911], [6.461, 1.812, 0.504], [8.162, 3.048, 5.734], [2.995, 1.339, 6.764], [0.606, 10.06, 3.039], [6.593, 9.002, 0.045], [6.684, 8.591, 7.259], [7.154, 4.784, 9.192]], "N": [[1.522, 3.002, 3.151], [9.869, 6.358, 2.226], [6.71, 1.417, 6.907], [9.578, 7.009, 5.755], [0.093, 5.146, 4.295], [9.458, 8.55, 8.131], [7.199, 7.292, 9.338], [6.412, 10.954, 9.271], [0.051, 3.793, 0.3], [6.856, 7.198, 5.25], [9.847, 6.066, 8.677], [0.793, 4.068, 8.851], [1.575, 3.424, 6.022], [10.189, 4.081, 6.655], [7.274, 10.14, 5.623], [2.792, 5.316, 4.08], [3.942, 9.444, 4.959], [11.054, 1.488, 7.292], [0.652, 7.345, 6.852], [4.81, 0.83, 4.85], [9.331, 7.713, 11.016]], "O": [[4.511, 9.388, 9.954], [8.486, 5.065, 4.279], [7.558, 5.113, 6.755], [2.624, 5.587, 7.493], [7.094, 1.405, 4.234], [9.939, 10.466, 10.955], [8.804, 0.764, 8.574], [4.73, 7.338, 0.338], [10.464, 9.756, 4.754], [2.135, 0.34, 4.411], [5.666, 4.815, 10.934], [5.727, 3.512, 4.913], [3.616, 0.587, 9.183], [1.197, 7.644, 3.836], [8.689, 4.72, 0.231], [7.545, 11.101, 1.073], [5.982, 8.877, 2.847], [10.588, 0.809, 2.263], [2.204, 2.408, 10.645], [9.593, 9.48, 2.004], [5.184, 2.475, 2.539], [4.561, 10.209, 7.405], [2.206, 10.886, 0.034], [1.793, 7.327, 9.406], [6.857, 2.417, 9.426], [2.013, 6.229, 1.549], [9.808, 3.593, 2.524], [0.498, 8.6, 0.77], [11.1, 1.579, 9.923], [3.34, 7.919, 7.216], [3.741, 10.267, 2.668], [2.021, 10.238, 6.872], [4.912, 5.269, 2.128], [3.667, 7.584, 3.006], [4.218, 1.426, 0.427], [8.959, 2.089, 0.575], [9.432, 3.291, 8.983], [6.963, 6.719, 1.247], [10.48, 2.207, 4.785], [3.254, 3.104, 8.052]], "Si": [[8.863, 7.509, 9.36], [4.802, 10.649, 9.005], [3.612, 11.002, 4.172], [3.355, 9.389, 6.555], [10.082, 1.746, 8.67], [2.039, 7.073, 7.814], [4.49, 8.923, 3.382], [5.6, 2.162, 4.032], [8.121, 6.137, 5.574], [6.528, 0.399, 5.568], [9.681, 3.519, 0.805], [0.725, 2.955, 10.23], [2.069, 4.084, 7.624], [1.527, 4.202, 4.361], [5.525, 6.011, 0.823], [10.21, 7.219, 7.341], [11.148, 2.782, 6.18], [7.143, 1.08, 8.507], [3.004, 0.948, 10.713], [10.372, 4.476, 8.246], [2.298, 6.627, 3.118], [9.921, 5.137, 3.328], [10.154, 9.065, 0.513]]}}, "run_times": ["melt and quench on the learned potential PET-MAD-S 1.6 (with VASP's single points, to correct its pressure), 6 runs (98 to 101 atoms): 6,714 to 7,784 s each on 4 vCPUs (AMD EPYC).", "r²SCAN+rVV10 relaxation in VASP, 6 runs (98 to 101 atoms): 609 to 1,370 s each on 16 vCPUs (AMD EPYC).", "r²SCAN response to a field in VASP, 4 runs (98 to 101 atoms): 1,846 to 5,450 s each on 16 vCPUs (AMD EPYC).", "r²SCAN+rVV10 force constants in VASP, 4 runs (98 to 101 atoms): 630 to 1,863 s each on 16 vCPUs (AMD EPYC, Intel Xeon).", "r²SCAN+rVV10 elastic constants in VASP, 6 runs (98 to 101 atoms): 1,022 to 2,632 s each on 16 vCPUs (AMD EPYC, Intel Xeon).", "HSE06 levels in VASP, 4 runs (98 to 101 atoms): 171 to 1,040 s each on 16 vCPUs (AMD EPYC).", "r²SCAN optical spectrum in VASP, 4 runs (98 to 101 atoms): 939 to 1,071 s each on 16 vCPUs (AMD EPYC, Intel Xeon)."]}